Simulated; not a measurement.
{"material": "amorphous Ge₃₁Sb₁₆Se₅₃", "nominal_atomic_percent": {"Ge": 31.0, "Sb": 16.0, "Se": 53.0}, "how_its_cells_were_made": "A learned potential (a NEP) cooled 6 melts of about 100 atoms (starting temperature 1200 K) at 0.7 K/ps, under 0.3 GPa, and another, PET-MAD, annealed them. VASP, in r²SCAN+rVV10 without spin, then relaxed each glass's atoms and volume at 0 K. The melts were cooled under a load, which was chosen to bring six trial glasses near their measured densities. So fast a quench leaves more disorder than a real glass has, and the composition may really crystallise or unmix.", "cell": "Number 6 of 6. One cell's values scatter about the glass's.", "atoms_in_the_cell": {"Ge": 31, "Sb": 16, "Se": 53}, "structure": {"method": "A learned potential's quench, last relaxed in r²SCAN+rVV10 by our DFT code.", "cubic_cell_side_angstrom": 14.143, "positions_angstrom": {"Ge": [[9.83, 0.78, 14.12], [13.15, 6.98, 1.26], [1.55, 5.72, 13.47], [2.65, 0.66, 1.94], [1.13, 12.94, 12.27], [3.96, 11.54, 0.32], [5.23, 9.53, 12.07], [1.59, 1.09, 11.03], [6.88, 5.29, 4.31], [3.54, 13.22, 3.75], [4.19, 4.32, 1.42], [13.14, 10.15, 9.85], [0.35, 2.46, 5.59], [13.33, 9.51, 4.37], [2.96, 0.91, 7.48], [5.82, 0.66, 10.04], [14.09, 9.5, 12.05], [9.52, 8.16, 2.31], [11.41, 5.19, 10.18], [5.08, 0.71, 1.48], [6.28, 3.9, 8.71], [11.83, 0.27, 4.24], [0.3, 7.03, 11.76], [13.24, 8.56, 7.93], [13.85, 12.9, 6.81], [13.25, 9.41, 0.35], [5.69, 12.42, 6.61], [11.65, 6.71, 8.29], [11.48, 2.38, 6.89], [6.67, 7.62, 0.5], [1.17, 7.86, 6.76]], "Sb": [[11.89, 3.52, 13.55], [6.92, 12.01, 10.39], [9.25, 7.4, 5.96], [1.76, 3.28, 2.24], [3.18, 6.42, 9.82], [8.83, 2.84, 2.72], [7.02, 9.43, 8.87], [11.57, 13.11, 11.04], [9.31, 2.43, 10.48], [9.6, 8.53, 12.64], [3.34, 4.97, 6.11], [10.98, 12.45, 2.54], [6.96, 11.23, 3.13], [0.89, 3.16, 13.67], [4.18, 5.65, 13.14], [7.98, 0.33, 6.79]], "Se": [[13.06, 12.34, 13.01], [4.83, 5.89, 3.17], [9.19, 2.95, 13.39], [6.93, 8.58, 2.8], [0.46, 1.03, 7.73], [0.82, 5.58, 6.08], [4.03, 8.19, 13.84], [12.02, 9.88, 6.33], [6.83, 6.36, 6.41], [6.98, 2.93, 4.56], [13.42, 11.47, 3.09], [0.63, 5.79, 9.73], [1.5, 9.25, 4.88], [12.4, 7.5, 3.52], [5.72, 13.26, 14.05], [12.31, 4.69, 1.68], [9.05, 5.77, 3.48], [6.02, 2.84, 0.91], [9.64, 7.99, 8.56], [1.41, 6.6, 1.56], [8.73, 12.82, 8.65], [10.87, 9.99, 0.24], [3.59, 4.05, 8.7], [5.74, 0.03, 3.75], [5.82, 1.54, 7.64], [11.04, 2.55, 4.28], [3.89, 11.05, 2.78], [9.12, 2.62, 7.67], [12.1, 6.43, 12.13], [11.07, 5.55, 6.31], [2.93, 2.59, 5.14], [4.99, 11.22, 8.75], [14.08, 12.27, 9.27], [12.1, 1.14, 0.51], [9.5, 11.26, 4.24], [3.15, 12.76, 6.12], [9.37, 13.17, 12.63], [3.3, 8.07, 7.79], [6.32, 2.89, 10.99], [8.61, 0.27, 1.97], [9.3, 6.66, 0.25], [0.06, 0.58, 3.98], [1.84, 12.94, 0.61], [7.38, 9.78, 13.51], [6.23, 10.38, 5.48], [3.05, 2.13, 12.73], [10.83, 10.75, 10.21], [2.03, 10.69, 11.87], [11.4, 13.86, 6.59], [6.05, 7.71, 10.54], [9.05, 5.02, 10.5], [3.42, 14.03, 9.87], [12.06, 2.91, 10.13]]}}, "density": {"method": "The volume that VASP's r²SCAN+rVV10 gave after the learned potential's quench.", "known_error": "It was about 4% under the measured density in 32 chalcogenide glasses and films.", "g_per_cm3": 4.92}, "thermal_conductivity": {"method": "Calculated by the harmonic theory of Allen and Feldman, in r²SCAN+rVV10 without spin, by our plane-wave PAW DFT code. That relaxed the cell's atoms again at its volume, to 0.003 eV/Å, and found its force constants by perturbation theory, at 300 eV and Γ. They were interpolated to 4×4×4 wavevectors, with the long-ranged forces of the Born charges. A mode's diffusivity sums its couplings to the others by the heat flux, and we gave that sum's delta function a Gaussian's standard deviation of 0.39 meV, which is four spacings of the lower half of the modes. The modes have Bose–Einstein statistics, and the structure is frozen at every temperature. Anharmonicity, the long free paths of sound waves, any electrons' heat and a film's interfaces are left out.", "known_error": "It usually reads low, and it failed its check on changes. For about 35 chalcogenide glasses and films at room temperature, it gave a median of about 0.75 of the measured value, and 0.6 to 1.15 for eight in ten. Most bulk selenides read about 0.7, as did Ge₂Sb₂Te₅, the best-measured film, while one laboratory's films and two Te-rich glasses mostly read high. It followed the changes among bulk Ge–Ga–Se glasses, but among like tellurides it did worse than assuming none. Other temperatures are unchecked, and many such glasses soften or crystallise below 600 K.", "at_300_k_w_per_m_k": 0.181, "along_x_y_and_z_at_300_k_w_per_m_k": [0.182, 0.183, 0.179], "by_temperature_w_per_m_k": {"100 K": 0.163, "150 K": 0.173, "200 K": 0.178, "250 K": 0.18, "300 K": 0.181, "400 K": 0.183, "500 K": 0.183, "600 K": 0.184}}, "dielectric_response": {"method": "Perturbation theory in r²SCAN+rVV10 by our DFT code, on one shifted k-point, with the ions' part from the harmonic modes at Γ. One soft mode can dominate that part in a cell.", "known_error": "These weren't checked against measurements, and defect levels in a quenched cell's gap can inflate them. In 99 chalcogenide cells the electronic constant was a median 6% above that of a method in VASP, and the static one 9%. In this cell, the program warned that the k-points may be too few for this response.", "electronic_dielectric_constant": 10.5, "static_dielectric_constant": 20.7, "mean_born_charges_e": {"Ge": 2.06, "Sb": 2.74, "Se": -2.03}}, "run_times": ["r²SCAN+rVV10 relaxation, perturbation theory with a field and Allen–Feldman sums in our DFT code (100 atoms): 1,072 s on 16 vCPUs (AMD EPYC)."]}